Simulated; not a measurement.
{"formula": "SrAg2Al", "space_group": "Pnma", "property": "relaxed structure and formation energy", "method": {"name": "r²SCAN", "program": "dft", "known_error": "On alloys and other crystals with few anions or none in our tests, it missed measured formation enthalpies by 0.05 eV per atom and volumes by 1.5% on average. Its competing phases and elements may have used any of our builds. Put on one zero, their energies agreed within 0.13 meV per atom in nine of ten, but about one magnetic run in fifty ended in another state."}, "notes": ["A learned potential took the relaxation's first steps, and DFT finished it. No distortion of lower symmetry was looked for, except any that an order of spins or orbitals brings, so the crystal may be unstable against one.", "The hull is built from a list of measured and predicted phases of these elements, in the same method. Most of those were relaxed by a learned potential and then loosely by DFT, which in a few left the potential's cell as it was.", "In our tests the cohesive energies of 22 transition metals missed by 0.4 eV per atom on average, and a compound carries its elements' errors in proportion.", "The states at the Fermi level are averaged over about 0.1 eV.", "The formation energy is relative to fcc Sr (ferromagnetic in r²SCAN, unlike the real metal; the moments lower that metal by about 8 meV per Sr atom), fcc Ag and fcc Al.", "Our list of phases has no other structure of this formula, so none was compared."], "structure": {"cell": {"a": 7.986, "b": 7.223, "c": 6.374}, "sites": [["Sr", "4c", 0.024, 0.25, 0.1477], ["Ag", "8d", 0.1689, 0.0564, 0.5827], ["Al", "4c", 0.3657, 0.25, 0.8475]], "relaxed_in": "r²SCAN", "before_relaxation": {"source": "a calculated one from the Alexandria database", "space_group": "Pnma", "cell": {"a": 8.065, "b": 7.317, "c": 6.357}, "sites": [["Sr", "4c", 0.0261, 0.25, 0.1441], ["Ag", "8d", 0.1709, 0.0558, 0.5863], ["Al", "4c", 0.3691, 0.25, 0.8512]]}}, "values": {"formation_energy_eV_per_atom": -0.263, "energy_above_hull_meV_per_atom": 31, "cohesive_energy_eV_per_atom": 3.04, "band_gap_eV": 0.0, "states_at_fermi_level_per_eV_per_atom": 0.31, "unenhanced_sommerfeld_coefficient_mJ_per_K2_per_mol_of_atoms": 0.73, "density_g_per_cm3": 5.97, "volume_Å3_per_atom": 22.98, "magnetic_order": "none", "dimensions_of_bonding": 3, "is_polar": false, "nearest_neighbours_Å": {"Ag–Al": 2.69, "Sr–Ag": 3.2}, "neighbours": {"Sr": "8 Ag at 3.20 to 3.49 Å, 3 Al (1 at 3.33, 1 at 3.40 and 1 at 3.46 Å) and 4 Sr (2 at 4.09 and 2 at 4.20 Å) [2 more Al at 3.93 Å]", "Ag": "3 Al (1 at 2.69, 1 at 2.70 and 1 at 2.83 Å), 2 Ag at 2.80 and 3.01 Å and 4 Sr at 3.20 to 3.49 Å", "Al": "6 Ag (2 at 2.69, 2 at 2.70 and 2 at 2.83 Å) and 3 Sr (1 at 3.33, 1 at 3.40 and 1 at 3.46 Å)"}, "lowest_mixture_of_other_formulas": [{"formula": "SrAg2", "space_group": "Imma", "share_of_atoms": 0.5, "formation_energy_eV_per_atom": -0.287, "structure_is_from": "the Materials Project"}, {"formula": "SrAg2Al3", "space_group": "P6/mmm", "share_of_atoms": 0.5, "formation_energy_eV_per_atom": -0.302, "structure_is_from": "Alexandria"}], "energy_above_that_mixture_meV_per_atom": 31}, "notes_on_the_results": {"notes": ["The relaxed crystal is itself among the listed phases, one from Alexandria.", "No lower state came from starting with parallel spins."]}, "run_times": {"relaxation_and_ground_state": ["The learned potential PET-MAD, first guess at the structure, which DFT may not use (16 atoms): 21 s on 4 vCPUs (AMD EPYC).", "r²SCAN single point, 2 runs (16 atoms): 14 s (96 k-points, light settings) and 21 s (36 k-points, spin-polarised) on 4 vCPUs (AMD EPYC).", "r²SCAN single point, 3 runs (16 atoms): from 11 s (96 k-points, spin-polarised, light settings) to 14 s (240 k-points) on 16 vCPUs, summing to 36 s.", "r²SCAN relaxation (16 atoms, 120 k-points, 6 steps): 17 s on 16 vCPUs (AMD EPYC).", "r²SCAN single point with band energies (16 atoms, 120 k-points, bands at 138 k-points): 18 s on 16 vCPUs (AMD EPYC).", "Together these used 23 vCPU-minutes."]}}